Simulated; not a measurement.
{"series": "One F atom in each repeat of the asymmetric 70° boundary (10 -6 -4 1)/(8 -6 -2 -9) of Ru (hcp)", "what_changes": "its site, of which the three lowest are chosen and the rest sampled", "about": "These values are gathered from the members' own records, and the series may have further members that aren't given here. A pair of members is compared in the methods that have both. The methods disagree on it if two put it in opposite orders, each by more than any stated margin, and it's otherwise too close to tell if one is within that margin. Signs are counted likewise. A percentage is null where the mean size is within the margin. Agreement between methods doesn't show that they're right.", "quantities": [{"quantity": "the added specific resistance at 300 K, in fΩ m²", "methods_and_checks": ["Plane-wave DFT, of one flat boundary in a small repeat, which r²SCAN relaxed from learned potentials' proposals. Clean, it has about 0.76 fΩ m² in r²SCAN. A resistance is from the Landauer transmission, and leaves out the perfect crystals' ballistic one. We found no usable measurement of what a known amount of an impurity adds to a boundary's resistance. On elemental metals' clean boundaries this method missed its lab check, as in earlier studies, since real polycrystals resisted up to several times as much. These energies haven't been compared with measurements."], "members": [{"member": "number 1 of a learned potential's 79 sites", "note": "The host has changed its form, which the added resistance includes. With the guests taken out again, r²SCAN relaxes it to 0.50 eV a repeat above the clean form, where it has 0.734 fΩ m² against the clean form's 0.759.", "r²SCAN": 0.003, "PBEsol": 0.0, "LAK": 0.006}, {"member": "number 2 of a learned potential's 79 sites", "r²SCAN": 0.145, "PBEsol": 0.142, "LAK": 0.153}, {"member": "number 3 of a learned potential's 79 sites", "r²SCAN": 0.019, "PBEsol": 0.017, "LAK": 0.023}, {"member": "number 11 of a learned potential's 79 sites", "r²SCAN": 0.096, "PBEsol": 0.094, "LAK": 0.099}, {"member": "number 26 of a learned potential's 79 sites", "note": "The guest moved by 2.1 Å from the potential's site, and may now be at another of this series.", "r²SCAN": 0.095, "PBEsol": 0.094, "LAK": 0.098}, {"member": "number 42 of a learned potential's 79 sites", "note": "The guest moved by 0.7 Å from the potential's site, and may now be at another of this series.", "r²SCAN": 0.156, "PBEsol": 0.152, "LAK": 0.162}, {"member": "number 57 of a learned potential's 79 sites", "note": "The guest moved by 2.8 Å from the potential's site, and may now be at another of this series.", "r²SCAN": 0.027, "PBEsol": 0.024, "LAK": 0.03}, {"member": "number 72 of a learned potential's 79 sites", "note": "The guest moved by 2.2 Å from the potential's site, and may now be at another of this series.", "r²SCAN": 0.128, "PBEsol": 0.124, "LAK": 0.132}], "agreement": {"margin": 0.01, "all methods": {"on_each_member's_sign": {"agree": 7, "disagree": 0, "too_close_to_tell": 1}, "on_each_pair's_order": {"agree": 25, "disagree": 0, "too_close_to_tell": 3}}, "PBEsol against r²SCAN": {"on_each_member's_sign": {"agree": 7, "disagree": 0, "too_close_to_tell": 1}, "on_each_pair's_order": {"agree": 25, "disagree": 0, "too_close_to_tell": 3}, "mean_difference": -0.00275, "mean_absolute_difference_as_percent_of_the_mean_size": 3.3, "mean_absolute_difference_in_changes_between_members_as_percent_of_their_mean_size": 1.7}, "LAK against r²SCAN": {"on_each_member's_sign": {"agree": 7, "disagree": 0, "too_close_to_tell": 1}, "on_each_pair's_order": {"agree": 25, "disagree": 0, "too_close_to_tell": 3}, "mean_difference": 0.00425, "mean_absolute_difference_as_percent_of_the_mean_size": 5.1, "mean_absolute_difference_in_changes_between_members_as_percent_of_their_mean_size": 2.7}}}, {"quantity": "the segregation energy from the bulk, in eV for each guest, which favours the boundary if negative", "methods_and_checks": ["Plane-wave DFT, of one flat boundary in a small repeat, which r²SCAN relaxed from learned potentials' proposals. Clean, it has about 0.76 fΩ m² in r²SCAN. A resistance is from the Landauer transmission, and leaves out the perfect crystals' ballistic one. We found no usable measurement of what a known amount of an impurity adds to a boundary's resistance. On elemental metals' clean boundaries this method missed its lab check, as in earlier studies, since real polycrystals resisted up to several times as much. These energies haven't been compared with measurements."], "members": [{"member": "number 1 of a learned potential's 79 sites", "note": "The host has changed its form, which the added resistance includes. With the guests taken out again, r²SCAN relaxes it to 0.50 eV a repeat above the clean form, where it has 0.734 fΩ m² against the clean form's 0.759.", "r²SCAN": -2.57, "PBEsol": -2.71, "RPBE": -2.38}, {"member": "number 2 of a learned potential's 79 sites", "r²SCAN": -2.76, "PBEsol": -2.71, "RPBE": -2.5}, {"member": "number 3 of a learned potential's 79 sites", "r²SCAN": -2.7, "PBEsol": -2.72, "RPBE": -2.43}, {"member": "number 11 of a learned potential's 79 sites", "r²SCAN": -2.08, "PBEsol": -2.1, "RPBE": -1.89}, {"member": "number 26 of a learned potential's 79 sites", "note": "The guest moved by 2.1 Å from the potential's site, and may now be at another of this series.", "r²SCAN": -2.08, "PBEsol": -2.11, "RPBE": -1.89}, {"member": "number 42 of a learned potential's 79 sites", "note": "The guest moved by 0.7 Å from the potential's site, and may now be at another of this series.", "r²SCAN": -1.21, "PBEsol": -1.13, "RPBE": -1.03}, {"member": "number 57 of a learned potential's 79 sites", "note": "The guest moved by 2.8 Å from the potential's site, and may now be at another of this series.", "r²SCAN": -2.27, "PBEsol": -2.39, "RPBE": -2.07}, {"member": "number 72 of a learned potential's 79 sites", "note": "The guest moved by 2.2 Å from the potential's site, and may now be at another of this series.", "r²SCAN": -1.56, "PBEsol": -1.65, "RPBE": -1.37}], "agreement": {"margin": 0.1, "all methods": {"on_each_member's_sign": {"agree": 8, "disagree": 0}, "on_each_pair's_order": {"agree": 24, "disagree": 0, "too_close_to_tell": 4}}, "PBEsol against r²SCAN": {"on_each_member's_sign": {"agree": 8, "disagree": 0}, "on_each_pair's_order": {"agree": 24, "disagree": 0, "too_close_to_tell": 4}, "mean_difference": -0.0363, "mean_absolute_difference_as_percent_of_the_mean_size": 3.2, "mean_absolute_difference_in_changes_between_members_as_percent_of_their_mean_size": 14.3}, "RPBE against r²SCAN": {"on_each_member's_sign": {"agree": 8, "disagree": 0}, "on_each_pair's_order": {"agree": 25, "disagree": 0, "too_close_to_tell": 3}, "mean_difference": 0.209, "mean_absolute_difference_as_percent_of_the_mean_size": 9.7, "mean_absolute_difference_in_changes_between_members_as_percent_of_their_mean_size": 5.5}}}]}